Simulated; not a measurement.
{"property": "core-level binding energies and their shifts (XPS)", "surface": "bare monoclinic HfO₂(-111)", "species": "MeSH (methanethiol), adsorbed whole. Its S is bonded to 1 Hf of the surface. It donates 1 hydrogen bond.", "structure_from": "r²SCAN+rVV10 in our DFT code relaxed it, after a search with a learned potential. It's the lowest structure found in which the adsorbate stays whole, but the search also met a lower product of a reaction. In that functional it lies at -1.12 eV from the clean slab and the free adsorbate.", "series": ["Core levels after adsorption of H2S and the thiols, RSH, on bare monoclinic HfO₂(-111), changing the group R", "Core levels after adsorption of MeSH on bare oxides, changing the oxide", "Core levels after adsorption of MeSH on monoclinic HfO₂(-111), changing how the surface is ended"], "slab": "The slab was cut from the bulk crystal, with 3 trilayers, of which the lowest is held. Its back is bare and relaxed. Here its cell has 72 O, 36 Hf, C, S and 4 H in all, on 1.31 nm², which makes 0.76 of the added species per nm².", "definition": "A binding energy is the energy that takes one electron out of that atom's core shell, with the other electrons relaxed and the nuclei held, as in the main line of an X-ray photoelectron spectrum (XPS). It counts from the clean face's vacuum level, with the substrate's own lines held where they are on the clean face, as spectra are aligned in practice. A measured spectrum counts from the sample's Fermi level, and so lies several eV lower, so it's the distances between the lines here, the substrate's included, that compare with one. A shift is this line less the other, so that a positive one is a higher binding energy. Its initial-state part is the change in the depth of the shell's Kohn–Sham level without a hole, and its final-state part is the rest, which is negative where the hole is better screened. Satellites, multiplets and vibrations are left out.", "method": "Plane-wave PAW DFT in VASP 6.6.1, in r²SCAN, HSE06 and PBEsol, all on that one structure, with a cutoff of 450 eV, real-space projectors, Gaussian smearing of 0.05 eV, the Γ point, and the Coulomb kernel cut off across the vacuum. The PAW files are O, Hf_sv_GW, C, S_GW and H. Each energy is the difference of two self-consistent total energies, with and without the hole (ΔSCF). The hole is spherical and has no spin, and the rest of the core is frozen. The runs have no spin. The electron leaves the slab. Our own classical correction turns the thin slab, with a hole in every cell, into a thick solid with one hole. It treats the hole as a charge in a layered dielectric (after Komsa and Pasquarello, Phys. Rev. Lett. 110, 095505, 2013), whose permittivity is the slab's own answer to a field in r²SCAN. With a hole the bands' fillings are held, with few or no empty bands, so VASP's warnings of too few bands and of their order are expected. The energy is minimised until a step gains under 3 meV, or for at most 16 steps (twice, if those still gain over 30), in PBEsol from the ground state's orbitals, and then in each other functional from the last one's. That aims at the state which grows out of the ground state, though where the hole pulls an empty level down, electrons can drift into it. Charges are Bader's, from critic2, and count the hole's own. They're only a rough guide to a shift, since a hole makes its atom's basin swell, and the border between two atoms of one element moves easily. So a species' gain of Bader electrons overstates what the hole draws from the slab, most of all where its atom is bonded to the surface. A bond here is a distance within about 0.4 Å of the sum of two covalent radii.", "scale": "The calculation gives only differences, so each functional is made to match one measured line of each element, which no shift depends on: S 2p3/2 at 170.2 eV in H2S gas (as given by Jolly, 1980); C 1s at 290.84 eV in CH4 gas (as given by Wang and Chong, 2025); Hf 4f7/2 at 14.2 eV from the Fermi level in hafnium (as given by the X-Ray Data Booklet), with HSE06 made to match r²SCAN on HfCl4 gas instead; O 1s at 539.9 eV in H2O gas (as given by Ozaki et al., 2016). ", "known_errors": "Our lab check was on OH, water and small molecules on oxides, half of them on TiO₂. r²SCAN missed 14 measured shifts between two lines of one element in one sample by 0.30 eV on average, or 11% of their mean size (HSE06 by 0.31 eV and PBEsol by 0.29 eV), and by 1.1 at most, and had the right sign in 14 of the 14 of 0.2 eV or more. It missed 4 distances between lines of unlike elements by 0.34 eV on average, or 0.16% (HSE06 by 0.26 eV and PBEsol by 0.53 eV), and by 0.5 at most. That met our own marks. It had no case like this one, with such a species on this sort of substrate, so these values' errors may be larger. A transition metal's own line in a compound is less sure: r²SCAN missed 6 measured shifts of Ti, Cr, Fe and Co between gases by 0.45 eV on average, or 18% (HSE06 by 0.30 eV). The scale of Hf is set in a metallic crystal, and carries over to other materials less well. On such scales r²SCAN's binding energies of gases were off from measurements by -0.1 to +0.1 eV for Sn, -1.2 to -0.3 eV for Ti, -1.1 to -0.3 eV for Cr, +0.3 to +0.4 eV for Fe and +0.2 to +0.9 eV for Co (at most 0.3%), and no other element was tested. A distance between such a line and another element's has that error too, and shifts between like compounds should be surer. On the molecules by which we chose the PAW files, r²SCAN's shifts differed on average from those of all-electron PySCF, whose whole core relaxes, by 0.29 eV for S (6%; 6 molecules; 0.05 eV in the final-state part alone), 0.05 eV for C (1%; 10 molecules; 0.03 eV in the final-state part alone), 0.04 eV for Hf (2%; 3 molecules; 0.25 eV in the final-state part alone) and 0.03 eV for O (2%; 8 molecules; 0.05 eV in the final-state part alone). In tests on a few insulators and semiconductors, a line moved by 0.03 eV on average and 0.16 at most with the holes twice as far apart, at the same coverage (21 holes, in PBEsol); by 0.03 eV on average and 0.10 at most with a thicker slab (9 holes, in PBEsol); by 0.01 eV on average and 0.08 at most with a finer k-mesh (15 holes, in PBEsol); by 0.03 eV on average and 0.13 at most with a cutoff of 600 eV and exact projectors (9 holes, in r²SCAN). Between our thin slabs of one compound, the distance of the substrate's own lines from each other varies by up to about 0.4 eV (0.7 in SrTiO₃). No shift of a surface species from a free molecule was checked against measurements, and such a one also has the error of the face's vacuum level. The lines are for this coverage, and include the field of the species in the other cells. In three PBEsol tests outside metals, a quarter of the coverage moved a line by 0.14 to 0.37 eV, or 14 to 27% of the species' change to the vacuum level. A line also depends on its structure: bonds 0.02 Å shorter moved one molecule's Hf 4f by 0.22 eV.", "substrate": {"about": "Its own lines are of a hole on one atom near the clean slab's middle, which is only 4 Å under its outermost atoms, moved by their initial-state shifts to the mean of that element's atoms there.", "binding_energy_eV": {"Hf 4f7/2": {"r²SCAN": 21.57, "HSE06": 21.54, "PBEsol": 21.24}, "O 1s": {"r²SCAN": 535.48, "HSE06": 535.48, "PBEsol": 535.65}}, "standard_deviation_of_those_atoms'_levels_in_r²SCAN_eV": {"Hf": 0.1, "O": 0.33}, "electronic_permittivity_in_the_slab's_middle_in_r²SCAN": 4.6, "change_of_the_vacuum_level_from_the_clean_face's_in_r²SCAN_eV": -0.3}, "lines": [{"line": "S 2p3/2", "atom": "S1", "which_is": "S in MeSH, bonded to H and C, and to Hf of the surface", "atoms_like_it_with_itself": 1, "bond_lengths_ang": {"H": [1.38], "C": [1.81], "surface Hf": [2.76]}, "hydrogen_bonds": ["donated to O, 1.87 Å from the H"], "height_over_the_clean_face's_outermost_heavy_atom_ang": 1.5, "binding_energy_eV": {"r²SCAN": 168.66, "HSE06": 168.73, "PBEsol": 168.66}, "shifts": [{"from": "free MeSH's S bonded to H and C", "eV": {"r²SCAN": -0.79, "HSE06": -0.75, "PBEsol": -0.85}, "initial-state_part_in_r²SCAN_eV": 0.99, "final-state_part_in_r²SCAN_eV": -1.78}], "in_r²SCAN": {"bader_charge_without_and_with_the_hole_e": [-0.17, -0.12], "species'_gain_of_bader_electrons_with_the_hole": 0.24, "correction_for_the_hole's_images_already_included_eV": 2.54}}, {"line": "C 1s", "atom": "C2", "which_is": "C in MeSH, bonded to 3 H and S", "atoms_like_it_with_itself": 1, "bond_lengths_ang": {"H": [1.09, 1.09, 1.09], "S": [1.81]}, "height_over_the_clean_face's_outermost_heavy_atom_ang": 1.9, "binding_energy_eV": {"r²SCAN": 290.96, "HSE06": 291.0, "PBEsol": 290.87}, "shifts": [{"from": "free MeSH's C bonded to 3 H and S", "eV": {"r²SCAN": -0.65, "HSE06": -0.6, "PBEsol": -0.73}, "initial-state_part_in_r²SCAN_eV": 0.83, "final-state_part_in_r²SCAN_eV": -1.48}], "in_r²SCAN": {"bader_charge_without_and_with_the_hole_e": [-0.14, -1.12], "species'_gain_of_bader_electrons_with_the_hole": 0.17, "correction_for_the_hole's_images_already_included_eV": 2.62}}, {"line": "Hf 4f7/2", "atom": "Hf3", "which_is": "surface Hf bonded to 6 O, and to S of the species", "atoms_like_it_with_itself": 1, "bond_lengths_ang": {"O": [2.08, 2.08, 2.11, 2.15, 2.23, 2.28], "species S": [2.76]}, "height_over_the_clean_face's_outermost_heavy_atom_ang": -1.1, "binding_energy_eV": {"r²SCAN": 21.72, "HSE06": 21.72, "PBEsol": 21.38}, "shifts": [{"from": "the substrate's own line", "eV": {"r²SCAN": 0.15, "HSE06": 0.18, "PBEsol": 0.14}, "initial-state_part_in_r²SCAN_eV": 0.15, "final-state_part_in_r²SCAN_eV": 0.0}], "in_r²SCAN": {"bader_charge_without_and_with_the_hole_e": [2.62, 2.71], "correction_for_the_hole's_images_already_included_eV": 2.23}}], "agreement_of_the_functionals": {"shifts_whose_sign_they_agree_on": 3, "shifts_whose_sign_they_disagree_on": 0, "their_mean_span": "0.09 eV, or 17% of the shifts' mean size"}, "clean_face's_top_atoms'_binding_energies_in_r²SCAN_eV": ["Hf bonded to 6 O, 1.4 Å deep: 21.67", "Hf bonded to 7 O, 1.4 Å deep: 21.33"], "structure": {"about": "In Å, with z along the outward normal. The atoms with lines are numbered, and the rest of the species and the slab's nearest atoms follow.", "cell_ang": [[11.87, 0.0, 0.0], [-4.945, 11.033, 0.0], [0.0, 0.0, 22.0]], "atoms": ["S1 0.00 0.00 0.00", "C2 1.49 -0.98 0.35", "Hf3 -0.71 -0.52 -2.62", "H 1.82 -0.79 1.37", "H 1.25 -2.03 0.22", "H 2.29 -0.69 -0.33", "H 0.63 1.13 -0.46", "O 1.38 2.46 -1.54", "O -0.66 -0.88 -4.67", "O -1.91 -2.10 -2.00", "O 1.31 0.06 -2.84", "O 0.54 -2.26 -2.48", "O -2.73 -0.06 -3.45", "O -1.33 1.61 -2.09", "Hf 2.44 -1.74 -3.02", "O 4.30 -2.14 -2.10", "Hf -0.11 3.42 -2.48", "Hf 2.51 1.71 -3.02", "O 0.77 -4.81 -1.55", "Hf -3.75 -1.96 -2.98", "Hf -2.38 0.00 -5.56", "Hf -0.75 -3.94 -2.46", "Hf -3.17 1.96 -3.00", "O 4.35 1.62 -1.99"]}, "run_times": ["the ground state of a slab in VASP, in PBEsol and then r²SCAN and then HSE06, with its answer to a field (114 atoms): 2,923 s on 16 vCPUs (AMD EPYC).", "a core hole of a slab in VASP, in PBEsol and then r²SCAN and then HSE06, 3 runs (114 atoms): 1,625 to 1,921 s each on 16 vCPUs (AMD EPYC, Intel Xeon)."]}